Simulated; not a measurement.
{"formula": "C18H12N6O4Zn", "space_group": "C2", "property": "Bader charges", "method": {"name": "r²SCAN+rVV10, with Bader's analysis of the density", "program": "our DFT code", "known_error": "In our tests on over 100 crystals, our DFT code's and VASP's mean charges of an element differed by 0.01 e in the median, and by about 0.3 e at most, in perchlorates, where our DFT code's match a calculation with all the electrons."}, "notes": ["Sites are numbered by element in the order of the structure's list, and are given only where an element's atoms differ by 0.05 e or more.", "A Bader charge is not an oxidation state: in a salt it's usually smaller, and in an alloy it also counts how the atoms share the space.", "Our own script averages the atoms' charges, and gives any maximum of the density on a bond between two like atoms of a non-metal or metalloid to those atoms.", "The remaining notes are on the crystal's structure and ground state.", "The gap in r²SCAN+rVV10 is typically 20 to 30% too narrow, by our tests."], "values": {"mean_charges_e": {"Zn": 1.33, "C": 0.45, "O": -1.26, "N": -1.0, "H": 0.13}, "charges_of_unlike_sites_e": {"C1": 1.06, "C2": 1.71, "C3": -0.02, "C4": -0.02, "C5": -0.01, "C6": -0.01, "C7": 0.31, "C8": 0.02, "C9": 1.05, "N1": -0.87, "N2": -1.39, "N3": -0.74, "H1": 0.22, "H2": 0.09, "H3": 0.1, "H4": 0.08, "H5": 0.09, "H6": 0.19}, "mean_basin_volumes_Å3": {"Zn": 11.4, "C": 9.4, "O": 17.2, "N": 14.0, "H": 6.1}}, "structure": {"cell": {"a": 13.06, "b": 7.882, "c": 8.172, "beta": 94.35}, "sites": [["Zn", "2a", 0, -0.001, 0], ["C", "4c", 0.0907, 0.2446, 0.2424], ["C", "4c", 0.0887, 0.8967, 0.7168], ["C", "4c", 0.1166, 0.5906, 0.6458], ["C", "4c", 0.1183, 0.7614, 0.6012], ["C", "4c", 0.1314, 0.4655, 0.5309], ["C", "4c", 0.1404, 0.8066, 0.4428], ["C", "4c", 0.1469, 0.5144, 0.3709], ["C", "4c", 0.1545, 0.6835, 0.326], ["C", "4c", 0.1964, 0.3883, 0.1051], ["O", "4c", 0.0603, 0.8422, 0.8549], ["O", "4c", 0.0907, 0.0477, 0.6753], ["N", "4c", 0.1036, 0.1636, 0.1051], ["N", "4c", 0.148, 0.3874, 0.2479], ["N", "4c", 0.1714, 0.2539, 0.0174], ["H", "4c", 0.0385, 0.2057, 0.3318], ["H", "4c", 0.1013, 0.5569, 0.7701], ["H", "4c", 0.13, 0.3324, 0.5646], ["H", "4c", 0.1422, 0.9398, 0.4114], ["H", "4c", 0.1674, 0.7179, 0.2008], ["H", "4c", 0.2483, 0.4878, 0.0736]], "relaxed_in": "r²SCAN+rVV10", "starting_structure": "a measured one from the Crystallography Open Database"}, "ground_state": {"method": "r²SCAN+rVV10", "program": "our DFT code", "energy_above_hull_meV_per_atom": 240, "magnetic_order": "none"}, "notes_on_the_results": {"notes": ["The basins leave out 3% of the cell, where the density is under 0.001 electrons per bohr³.", "The remaining notes are on the crystal's structure and ground state.", "Its volume ends 5% smaller than in the measured structure from which it began. The calculation leaves out thermal and zero-point expansion."]}, "run_times": {"this_property": ["Our DFT code, r²SCAN+rVV10 single point with Bader charges (41 atoms, 90 k-points): 28 s on 16 vCPUs (AMD EPYC)."]}}